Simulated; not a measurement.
{"formula": "SnNbMoO6", "space_group": "P4_2nm", "property": "electronic permittivity and Born charges", "method": {"name": "HSE06 perturbation theory, with the ions held, on the structure from r²SCAN+U (U = 2.7 eV on Mo), in its magnetic order", "program": "dft", "known_error": "In our tests of HSE06 on 15 magnetic insulators, beside four in which it gave no value or didn't finish, the electronic permittivity was typically 6% from the measured one, and no crystal's mean error was much over 10%, except in two compounds of Eu, whose values were 20 and 51% too high, but no tested crystal had a moment on a 4d or 5d metal."}, "notes": ["The indices and the reflectance, at normal incidence, hold well below the gap and above the vibrations, and the polarisability is by Clausius and Mossotti's relation. A single permittivity is a mean over directions, and the single index and the reflectance follow from the mean electronic permittivity. The principal indices are listed lowest first, and the birefringence is their spread.", "Tensors have x along a and y in the plane of a and b, and a Born tensor is that of the atom at its site's listed position, with a row for each direction of the field. An element's sites are numbered in the structure's order.", "The structure's stability wasn't tested in HSE06.", "The values leave out spin–orbit coupling.", "The remaining notes are on the crystal's structure and ground state.", "The gap in r²SCAN+U may be too narrow, but a U on Mo or W can also open a gap in a crystal that is really a metal.", "r²SCAN+U can choose the wrong magnetic order, or give one to a crystal that really has none."], "structure": {"cell": {"a": 4.781, "c": 9.5}, "sites": [["Sn", "2a", 0, 0, 0], ["Nb", "2a", 0, 0, 0.3359], ["Mo", "2a", 0, 0, 0.6672], ["O", "4c", 0.1876, 0.1876, 0.1716], ["O", "4c", 0.196, 0.196, 0.4889], ["O", "4c", 0.202, 0.202, 0.8376]], "relaxed_in": "r²SCAN+U (U = 2.7 eV on Mo)", "starting_structure": "a calculated one from the Alexandria database"}, "values": {"electronic_permittivity": 5.45, "refractive_index": 2.34, "principal_refractive_indices": [2.28, 2.28, 2.442], "birefringence": 0.162, "reflectance_below_the_gap": 0.16, "electronic_polarisability_Å3_per_formula_unit": 15.5, "electronic_permittivity_tensor": [[5.2, 0, 0], [0, 5.2, 0], [0, 0, 5.96]], "born_charges_e": [{"site": "Sn", "mean": 4.76, "tensor": [[4.6, -0.57, 0], [-0.57, 4.6, 0], [0, 0, 5.06]]}, {"site": "Nb", "mean": 7.46, "tensor": [[7.03, -0.72, 0], [-0.72, 7.03, 0], [0, 0, 8.34]]}, {"site": "Mo", "mean": 3.25, "tensor": [[3.15, -0.55, 0], [-0.55, 3.15, 0], [0, 0, 3.45]]}, {"site": "O1", "mean": -2.58, "tensor": [[-2.34, -1.12, 0.66], [-1.12, -2.34, 0.66], [0.33, 0.33, -3.05]]}, {"site": "O2", "mean": -2.59, "tensor": [[-2.26, -1.07, -0.43], [-1.07, -2.26, -0.43], [-0.23, -0.23, -3.25]]}, {"site": "O3", "mean": -2.56, "tensor": [[-2.79, -1.6, 0.01], [-1.6, -2.79, 0.01], [-0.2, -0.2, -2.12]]}]}, "ground_state": {"method": "r²SCAN+U", "program": "dft", "energy_above_hull_meV_per_atom": 16, "magnetic_order": "antiferromagnetic"}, "run_times": {"this_property": ["HSE06 single point (18 atoms, 18 k-points, spin-polarised): 46 s on 16 vCPUs (Intel Xeon).", "HSE06 DFPT permittivity and Born charges with their ground state (18 atoms, 18 k-points, further k-points of its own for the field's response, spin-polarised): 13 min on 16 vCPUs (Intel Xeon).", "Together these used 3.8 vCPU-hours."]}}